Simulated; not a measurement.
{"formula": "Pb6B10O21", "space_group": "P-1", "property": "point defect", "of": {"defect": "interstitial Pb"}, "method": {"name": "HSE06 supercell at one k-point, with the atoms held where r²SCAN left them after a search in PBEsol, and corrected for its size", "program": "VASP 6.6.1, with our DFT code for the band gap and the permittivities, and pydefect 0.10.1 for the correction"}, "notes": ["Each charge's spin was chosen at a k-point that splits degenerate levels, and in PBEsol unless another came close there, so a higher one may be the true one. Only its likeliest places were calculated, so a lower one may have been missed. Only the nearest neighbours are listed, so longer bonds may be left out.", "The remaining notes are on the crystal's structure and ground state.", "The gap in r²SCAN is typically 20 to 30% too narrow, by our tests.", "With spin–orbit coupling a gap in r²SCAN is usually too narrow, so it needn't be nearer the real one than the gap without."], "caution": "Some of these results are doubtful; see the notes after them.", "structure": {"cell": {"a": 6.848, "b": 7.007, "c": 11.185, "alpha": 82.92, "beta": 78.3, "gamma": 61.16}, "sites": [["Pb", "2i", 0.0344, 0.7608, 0.5898], ["Pb", "2i", 0.241, 0.2638, 0.064], ["Pb", "2i", 0.3438, 0.1433, 0.6986], ["B", "2i", 0.1674, 0.5344, 0.2979], ["B", "2i", 0.2179, 0.869, 0.9451], ["B", "2i", 0.2768, 0.8255, 0.2415], ["B", "2i", 0.4444, 0.5672, 0.796], ["B", "2i", 0.4727, 0.3291, 0.4272], ["O", "1a", 0, 0, 0], ["O", "2i", 0.0312, 0.4816, 0.7112], ["O", "2i", 0.1135, 0.7674, 0.2938], ["O", "2i", 0.2328, 0.0375, 0.2379], ["O", "2i", 0.2455, 0.4286, 0.4179], ["O", "2i", 0.2604, 0.6828, 0.8919], ["O", "2i", 0.3519, 0.4227, 0.2002], ["O", "2i", 0.3717, 0.6641, 0.6739], ["O", "2i", 0.3737, 0.9359, 0.9455], ["O", "2i", 0.4475, 0.7778, 0.471], ["O", "2i", 0.4989, 0.6697, 0.2001]], "relaxed_in": "r²SCAN", "starting_structure": "a measured one from the Crystallography Open Database"}, "values": {"host_band_gap_eV": 4.36, "stable_charges": [2, 1, 0, -1, -2], "transition_levels": [{"charges": "+2/+1", "above_valence_band_eV": 2.47, "below_conduction_band_eV": 1.89}, {"charges": "+1/0", "above_valence_band_eV": 2.47, "below_conduction_band_eV": 1.89}, {"charges": "0/-1", "above_valence_band_eV": 3.17, "below_conduction_band_eV": 1.19}, {"charges": "-1/-2", "above_valence_band_eV": 3.42, "below_conduction_band_eV": 0.94}]}, "ground_state": {"method": "r²SCAN", "program": "our DFT code", "energy_above_hull_meV_per_atom": 1, "magnetic_order": "none"}, "notes_on_the_results": {"notes": ["Charges from +4 to −2 were calculated, in a supercell of 111 atoms whose images lie 11.9 Å apart. There, at one mean-value k-point, away from Γ, VASP relaxed 16 defect structures with PBEsol, and then, with r²SCAN, the best at each charge that the defect held. A relaxation stops, often at its first step in the second functional, once it is predicted to gain under 4 meV more in the first or 8 meV in the second, and that gain is counted. One that runs out of steps may have up to 50 meV left. The size correction (after Kumagai and Oba) uses a static permittivity taken as 10.6 to 19.3 by axis. In our DFT code's perturbation theory with r²SCAN a polar vibration is too near zero in frequency to fix the permittivity, and that vibration is taken as real and very soft.", "VASP then ran HSE06 on seven of the defect's structures and on the perfect cell, with the atoms held. Those are the states that were stable in r²SCAN or might become so, and the hybrid hasn't tested any other charge. The valence-band top is the perfect cell's highest level, moved by r²SCAN's step from its k-point to the true top, and the gap of 4.4 eV is HSE06's by our DFT code. These values leave out spin–orbit coupling, which narrows the ground state's gap by 0.22 eV.", "As the Fermi level rises through the gap, the defect's charge goes from +2 to +1, then 0, then −1, then −2. (+2/+1) lies 2.47 eV above the valence-band top and 1.89 eV below the conduction-band bottom. (+1/0) lies 2.47 eV above the valence-band top and 1.89 eV below the conduction-band bottom. (0/−1) lies 3.17 eV above the valence-band top and 1.19 eV below the conduction-band bottom. (−1/−2) lies 3.42 eV above the valence-band top and 0.94 eV below the conduction-band bottom.", "Counting from the valence-band top, the study from r²SCAN's energies, in the same gap, has (+2/+1) at 2.39 eV; (+1/0) at 2.47 eV; (0/−1) at 3.01 eV; (−1/−2) at 3.46 eV.", "At a charge of +2, it has 6 O at 2.44 to 2.80 Å and 3 B at 2.73 to 2.95 Å. At a charge of +1, with one unpaired electron and 62% of the atoms' spin on two Pb, it has 4 O at 2.37 to 2.83 Å, and one Pb atom has moved 1.3 Å away from it. At a charge of 0, it has 3 O at 2.24 to 2.73 Å, and one Pb atom has moved 1.3 Å away from it. At a charge of −1, with one unpaired electron and 47% of the atoms' spin on one Pb, it has 2 O at 2.51 Å, 2 B at 2.75 Å and 1 Pb at 2.96 Å, and 2 O atoms have moved 0.7 Å away from it. At a charge of −2, it has 2 O at 2.56 Å, 2 B at 2.78 Å and 2 Pb at 2.96 Å, and 4 O atoms have moved 0.6 to 0.8 Å away from it.", "At a charge of −2 at least one starting structure didn't settle, or rearranged the whole cell, and is left out.", "The charge +1 is stable by only 0.01 eV, which is within this method's error, so it may not be stable at all. In such a compound of Pb, HSE06's gap may be too wide as well as too narrow, and the levels' depths err with it."], "on_the_method": {"known_error": "This sort of defect wasn't checked systematically, but donors' levels deeper than 0.1 eV were 0.3 eV from measured ones on average, and anion vacancies' 0.5 eV."}}, "run_times": {"this_property": ["Our DFT code, r²SCAN single point (37 atoms, 24 k-points): 6 s on 16 vCPUs (AMD EPYC).", "Our DFT code, HSE06 single point with band energies (37 atoms, 18 k-points, bands at 3 k-points): 3.5 min on 16 vCPUs (AMD EPYC).", "Our DFT code, r²SCAN single point with band energies (37 atoms, 48 k-points, bands at 4 k-points): 16 s on 16 vCPUs (AMD EPYC).", "Our DFT code, r²SCAN DFPT Γ-point phonons, permittivity and Born charges with their ground state (37 atoms, 24 k-points, further k-points of its own for the field's response): 2.1 min on 16 vCPUs (Intel Xeon).", "pydefect, finite-size charge corrections, 29 runs: 2 to 4 s each on 4 vCPUs (AMD EPYC), summing to 64 s.", "Its runs, timed or not, include those on the perfect crystal, and the semilocal search for the defect's structures."]}}